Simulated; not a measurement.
{"film": "amorphous In–Ga oxide (In:Ga = 2:1)", "defect": "one H in an oxygen vacancy", "series": "Single H atoms in oxygen vacancies in amorphous In–Ga oxide (In:Ga = 2:1), from site to site", "method": "Plane-wave PAW DFT in our DFT code, at the one k-point (¼, ¼, ¼) and at the film's own fixed lattice. r²SCAN found the structures, with the middle of a smooth cutoff at 330 eV in the searches and then at 540 eV. HSE06, DD-PBE0 and HISS are single points at those structures, at 510 eV. DD-PBE0 has 1/ε∞ = 0.259 of exact exchange, by the film's calculated ε∞, and HISS is a double range-separated hybrid. An even number of electrons was relaxed without spin, and then tested for a lower magnetic state in r²SCAN, but in the hybrids only at saddles with a narrow gap. \"HSE06, relaxed\" is no single point, but has each structure converged again in HSE06. At each charge DFT relaxed starting structures about the site, and for a full shell that stayed there a learned potential proposed more. The lowest form at the site was taken, which needn't be the lowest in the cell. Where hops were searched, it then settled, step by step, into any lower minimum that it reaches with its electrons kept, either over less than 0.2 eV or, if that minimum is no hop away, by a way no higher than its lowest hop. Values are for the settled form unless they say otherwise. Only forms with the H on metal were searched, and a hydroxyl beside trapped electrons may lie lower. Further electrons count as the defect's if a metal within 4.2 Å of the H has a good share of them, so their trap may be a new bond beside it. Some starts at −1 moved metals or an O by 1 to 3 Å to make room for one, and how fast such a form arises is unknown. The learned potential followed up only the first round of those starts, and only where that gave a new or lower form. A formation energy has the Fermi level at the conduction edge, counts O from ½O₂ and H from ½H₂ at rest, and has Kumagai and Oba's correction for a charge's images. A level (q/q′) is the Fermi level at which those charges tie. Levels are counted from the same method's conduction edge in the perfect cell, with its atoms at rest, so a negative one is in the gap and a positive one in the band. That edge is at Γ, from a 2×2×2 mesh. Electrons that spread over more than a quarter of the atoms are the band's, and give no value. Atoms' shares and charges, lengths and harmonic wavenumbers are r²SCAN's. A free energy adds the ideal gas and three modes for each atom that comes or goes, and no other change in the film's vibrations or edges. To see whether the glass itself had relaxed, each full shell's form was undone, with any missing O put back in the best of up to 25 holes. A form one hop away wasn't, and may include such a gain. It's the end of one of the lowest few hops, and others may end lower. In, Ga and Zn count as bonded to O within 2.65, 2.35 and 2.5 Å, and to H within 2.45, 2.2 and 2.25. A bond to O is broken or made if it passes that by 0.15 Å on both sides. Coordinates are in Å from the O, the vacant site, the H or the middle of two H.", "film's_making": "The film is modelled by 8 cubic, periodic and stoichiometric cells of 180 atoms, with no surface and no hydrogen of their own. A learned potential cooled each from a melt, at 10 K/ps from 1,900 to 700 K, at no pressure. r²SCAN relaxed the cells to zero pressure, though a cube keeps a shear stress of about 1 GPa, and aged them: it put a vacancy (neutral, and +2) or a proton at each O, or a hydride beside each metal atom, relaxed, undid that and relaxed again, and kept any form that was over 0.04 eV lower with no O–O or metal–metal bond. A wider search can still find lower ones. A sputtered or ALD film isn't made so, and its structure may differ.", "known_errors": "At 34 sites r²SCAN's search was repeated with twice the effort and another seed. Of their 60 forms, 49 kept their energy within 0.05 eV. Seven came out lower, by up to 0.4 eV (about 30% of r²SCAN's gap), and four higher, by up to 0.75. Forms in five compositions were relaxed again in cells eight times as large, in r²SCAN at the lower cutoff and with no new search. Some bare vacancies then gave their electrons to the band, and fell by 0.4 to 1.5 eV (30% of r²SCAN's gap or more), so the small cell can hold forms that a film wouldn't. They were all three neutral ones whose filled level lay within 0.3 eV of the conduction edge, three of 13 from there to 0.7, and seven of nine at +1 within 0.6, but none of 13 deeper forms. With electrons kept at the defect, 39 levels moved by 0.05 eV (root mean square; 4% of that gap), and 81 formation energies by 0.06, but 20 others, in which more than five atoms move over 0.5 Å, by 0.18 (15%). At the same structures, 16 r²SCAN levels differed in VASP by 0.04 eV, and 40 formation energies by 0.07 (root mean squares; 3 and 5% of the gap). From each method's conduction edge, 29 levels lay on average 0.57 eV higher in r²SCAN than in the RPA with G₀W₀'s edge, and 0.40 higher in HSE06 (19 and 14% of G₀W₀'s gap). DD-PBE0's and HISS's differed from the RPA's by 2 and 5% of it (root mean squares), though their gaps are 17% wider. Those tests were made before starts that rearrange the film were added at −1. With about twice the starts, that form's energy then stayed within 0.05 eV at 11 of 16 sites, fell at two, by up to 0.7 eV (about half of r²SCAN's gap), and rose at three, by up to 0.5. In cells eight times as large, 20 forms with two electrons trapped beside one H were relaxed again too. Five of the nine whose filled level lay over r²SCAN's conduction edge or within 0.3 eV of it gave them to the band, but none of 11 deeper ones. With their electrons kept, their levels moved by 0.05 eV (root mean square; 3% of r²SCAN's gap). ", "lab_check": "We found no measured thermodynamic level or formation energy of this defect in an amorphous film, so those and their trends with composition are unchecked. In crystalline ZnO, r²SCAN makes H on an O site a shallow donor, as is observed. Five of hydrogen's harmonic wavenumbers in crystalline ZnO and In₂O₃ were 5.3% from measured ones in r²SCAN (root mean square, with the stretches' anharmonicity taken out), which just misses our bar of 5%. This defect's two were 8% low and 5% high. HSE06's gap of amorphous InGaZnO₄ is 21% under measured ones, and DD-PBE0's and HISS's are 8 to 9% over.", "cell": {"atoms": "In48 Ga24 O108", "side_Å": 13.19, "film's_density_g/cm³": 6.44}, "site": "cell 4, site 85 (In2Ga2), an O that was chosen at random, apart from its cell's others", "that_O_in_the_perfect_film": {"its_metals_(and_how_many_O_each_has)": "Ga at 1.92 Å (5 O), Ga at 1.93 Å (5 O), In at 2.12 Å (6 O), In at 2.17 Å (6 O)", "Bader_charge_e": -1.32, "electron's_potential_energy_over_the_mean_at_O_eV": -0.49, "atoms_within_3.5_Å_xyz": "O 0.00 0.00 0.00; Ga -1.01 -1.45 -0.75; Ga 1.26 1.04 -1.03; In -1.64 1.34 0.10; In 1.34 -1.12 1.29; O 2.58 -0.14 -0.19; O -2.11 0.00 -1.53; O 0.46 -2.71 -0.03; O 0.03 2.54 -1.08; O -0.33 -1.73 2.34; O 1.18 0.38 -2.75; O 1.76 0.72 2.50; O -0.64 2.80 1.46; O -2.94 0.24 1.33; O -2.39 -2.27 0.21; O 2.38 2.43 -0.01; O -0.82 -2.42 -2.32"}, "cell's_gap_eV": {"r²SCAN": 1.5, "HSE06": 2.51, "DD-PBE0": 3.29, "HISS": 3.47, "HSE06, relaxed": 2.59}, "calculated_static_permittivity_in_the_correction": 14.8, "charges": [{"charge": "+1", "starting_structures": "23", "hydrogen_is": "H on metal", "hydrogen": [{"nearest_O_Å": 2.451, "its_metals": "Ga at 1.75 Å (4 O), In at 2.02 Å (5 O), In at 2.17 Å (5 O)", "Bader_charge_e": -0.5}], "from_the_chosen_site_Å": 0.32, "film's_change": {"furthest_move": "Ga by 0.62 Å", "move_over_0.5_Å": "2 Ga", "bonds_broken": "1 In–O and 1 Ga–O", "bonds_made": "2 Ga–O"}, "atoms_within_3.5_Å_xyz": "H 0.00 0.00 0.00; Ga -0.82 -1.29 -0.85; In -1.34 1.51 -0.01; In 1.56 -0.96 1.16; O -1.83 0.21 -1.62; O 0.66 -2.48 -0.14; O 2.60 0.15 -0.38; O -0.12 -1.51 2.22; Ga 1.79 1.57 -1.41; O 0.28 2.64 -1.11; O -2.69 0.45 1.24; O -2.20 -2.06 0.13; O 1.85 0.90 2.32; O 1.40 0.48 -2.91; O -0.42 3.01 1.33; O -0.65 -2.28 -2.40", "H's_wavenumbers_cm⁻¹": [1295, 1167, 682], "formation_energy_eV": {"r²SCAN": 3.21, "HSE06": 3.08, "DD-PBE0": 3.43, "HISS": 3.61, "HSE06, relaxed": 3.14}, "of_which_the_images'_correction_in_r²SCAN_eV": 0.08, "a_lower_form_one_hop_away": {"hop": "from H on metal to a hydroxyl", "barrier_in_r²SCAN_eV": 1.17, "formation_energy_eV": {"r²SCAN": 2.98, "HSE06": 2.92, "DD-PBE0": 3.31, "HISS": 3.85, "HSE06, relaxed": 2.96}}, "to_add_for_a_free_energy_eV": {"for its H, against 0.05 bar of H₂": {"100 °C": 0.31}, "note": "Those two gases can't be in equilibrium together. In H₂, water sets a far lower potential for O, which wasn't calculated."}}, {"charge": "0", "starting_structures": "11, of which 8 gave electrons to the conduction band", "hydrogen_is": "H on metal", "hydrogen": [{"nearest_O_Å": 2.469, "its_metals": "Ga at 1.69 Å (4 O), In at 2.01 Å (4 O), In at 2.23 Å (5 O)", "Bader_charge_e": -0.48}], "trapped_electrons": {"of_the_highest_filled_level": "Ga with 3 O has 25% (and gains 0.42 e), In with 4 O has 17% (and gains 0.38 e)", "closest_of_those_metals": "Ga–In at 2.99 Å, against 3.49 in the perfect film"}, "from_the_chosen_site_Å": 0.31, "film's_change": {"furthest_move": "O by 2.13 Å", "move_over_0.5_Å": "6 O, 2 In and 4 Ga", "bonds_broken": "4 In–O and 4 Ga–O", "bonds_made": "3 In–O and 3 Ga–O"}, "trapped_electrons'_Kohn–Sham_level_eV": {"r²SCAN": -0.7, "HSE06": -1.3, "DD-PBE0": -2.05, "HISS": -2.01, "HSE06, relaxed": -1.23}, "formation_energy_eV": {"r²SCAN": 5.82, "HSE06": 5.63, "DD-PBE0": 5.65, "HISS": 5.92, "HSE06, relaxed": 5.65}}, {"charge": "−1", "starting_structures": "116, of which 77 gave electrons to the conduction band, 3 went to another place or bonding and 1 trapped their charge elsewhere in the film", "hydrogen_is": "H on metal", "hydrogen": [{"nearest_O_Å": 2.428, "its_metals": "Ga at 1.61 Å (4 O), In at 2.19 Å (5 O), In at 2.23 Å (4 O)", "Bader_charge_e": -0.49}], "trapped_electrons": {"of_the_highest_filled_level": "Ga with 3 O has 23% (and gains 0.64 e), In with 4 O has 19% (and gains 0.61 e)", "closest_of_those_metals": "Ga–In at 2.62 Å, against 3.49 in the perfect film"}, "from_the_chosen_site_Å": 0.36, "film's_change": {"furthest_move": "O by 2.09 Å", "move_over_0.5_Å": "7 O, 2 In and 4 Ga", "bonds_broken": "4 In–O and 4 Ga–O", "bonds_made": "3 In–O and 3 Ga–O"}, "atoms_within_3.5_Å_xyz": "H 0.00 0.00 0.00; Ga -0.75 -1.21 -0.74; In 1.40 -0.95 1.39; In -1.48 1.64 0.30; O 2.42 0.20 -0.13; O -1.73 0.59 -1.70; O 0.56 -2.49 0.09; Ga 1.66 1.66 -1.12; O -0.36 -1.45 2.38; O 0.16 2.73 -0.80; O -2.36 -1.74 0.01; O 1.15 0.65 -2.64; O 1.61 0.91 2.54; O -0.65 -2.16 -2.29; Ga -3.15 -0.28 0.92; Ga -0.59 1.03 -3.18", "H's_wavenumbers_cm⁻¹": [1620, 1112, 689], "trapped_electrons'_Kohn–Sham_level_eV": {"r²SCAN": -0.61, "HSE06": -1.23, "DD-PBE0": -1.97, "HISS": -1.87, "HSE06, relaxed": -1.26}, "formation_energy_eV": {"r²SCAN": 5.57, "HSE06": 5.15, "DD-PBE0": 4.82, "HISS": 5.04, "HSE06, relaxed": 5.13}, "of_which_the_images'_correction_in_r²SCAN_eV": 0.03, "to_add_for_a_free_energy_eV": {"note": "Those two gases can't be in equilibrium together. In H₂, water sets a far lower potential for O, which wasn't calculated."}}], "level_(+1/−1)_from_the_conduction_edge_eV": {"r²SCAN": 1.18, "HSE06": 1.04, "DD-PBE0": 0.7, "HISS": 0.72, "HSE06, relaxed": 0.99}, "that_level_with_the_lower_forms_one_hop_away_eV": {"r²SCAN": 1.29, "HSE06": 1.11, "DD-PBE0": 0.75, "HISS": 0.6, "HSE06, relaxed": 1.08}, "stable_charge_at_the_conduction_edge,_before_any_hop": {"r²SCAN": "+1", "HSE06": "+1", "DD-PBE0": "+1", "HISS": "+1", "HSE06, relaxed": "+1"}, "those_methods_agree_on_it": true, "formation_energy_of_this_site's_vacancy_with_no_H,_before_any_settling_elsewhere,_by_charge_eV": {"+2": {"r²SCAN": 3.5, "HSE06": 3.57, "DD-PBE0": 4.27, "HISS": 4.61, "HSE06, relaxed": 3.66}, "0": {"r²SCAN": 4.38, "HSE06": 4.08, "DD-PBE0": 4.12, "HISS": 4.58, "HSE06, relaxed": 4.08}}, "energy_of_filling_it_from_H₂,_for_each_H,_with_electrons_at_the_conduction_edge_eV": {"from charge 0 to +1": {"r²SCAN": -1.17, "HSE06": -1.0, "DD-PBE0": -0.7, "HISS": -0.97, "HSE06, relaxed": -0.94}, "from charge +2 to +1": {"r²SCAN": -0.29, "HSE06": -0.49, "DD-PBE0": -0.84, "HISS": -1.0, "HSE06, relaxed": -0.52}}, "repeats": [{"method": "Exact exchange with RPA correlation in our DFT code, on r²SCAN's orbitals, with a screening cutoff of 200 eV and at the same k-point and structures. The program warns of so coarse a mesh, but in one InGaZnO₄ cell a 2×2×2 one moved a level and two barriers by under 0.01 eV (about 1% of a barrier). The gap and the edge are G₀W₀'s, on r²SCAN, with a 2×2×2 mesh and a screening cutoff of 100 eV, and the images' correction is r²SCAN's.", "cell's_gap_eV": 2.8, "level_(+1/−1)_from_the_conduction_edge_eV": 0.68}], "notes": ["At charge −1, the film doesn't go back once the defect is undone, but in r²SCAN stays 1.40 eV over where it began."], "note_on_the_runs": "A run of rough relaxations has up to four, with the time of all and the steps of the longest.", "run_times": ["rough r²SCAN relaxations of a search, in our DFT code, 13 runs (180 atoms): 59 to 427 s each on 8 vCPUs (AMD EPYC).", "relaxations with a learned potential, and not DFT, 2 runs (180 atoms): 7 to 8 s each on one shared H100.", "rough r²SCAN relaxations of a search, in our DFT code, 68 runs (180 atoms): 116 to 3,638 s each on 4 vCPUs (AMD EPYC, AMD EPYC 9755, Intel Xeon).", "r²SCAN relaxation and single point, in our DFT code, 6 runs (180 atoms): 227 to 983 s each on 8 vCPUs (AMD EPYC, AMD EPYC 9755).", "single points in HSE06, DD-PBE0, HISS, with the search for lower states, in our DFT code, 3 runs (180 atoms): 55 to 149 s each on one H100.", "HSE06 relaxation and single point, in our DFT code, 3 runs (180 atoms): 25 to 78 s each on one H100.", "single points in HSE06, DD-PBE0, HISS, with the search for lower states, in our DFT code, 2 runs (180 atoms): 41 to 53 s each on one H200.", "HSE06 relaxation and single point, in our DFT code, 2 runs (180 atoms): 21 to 27 s each on one H200.", "r²SCAN force constants by finite differences, in our DFT code, 3 runs (180 atoms): 167 to 395 s each on 8 vCPUs (AMD EPYC, AMD EPYC 9755).", "the molecule O₂ in each method, in our DFT code (2 atoms): 82 s on one H200.", "the molecule H₂ in each method, in our DFT code (2 atoms): 61 s on one H200.", "single point with r²SCAN, then GW, in our DFT code (180 atoms): 40 s on one H200.", "single point with r²SCAN, then the RPA, in our DFT code (180 atoms): 100 s on one H200.", "single point with r²SCAN, then the RPA, in our DFT code (180 atoms): 342 s on one H100.", "rough r²SCAN relaxations of a search, in our DFT code (180 atoms): 8 s on one H200.", "r²SCAN relaxation and single point, in our DFT code (180 atoms): 13 s on one H200.", "single points in r²SCAN, HSE06, DD-PBE0, HISS, with the search for lower states, in our DFT code (180 atoms): 131 s on one H200.", "single points in HSE06, with the search for lower states, in our DFT code (180 atoms): 43 s on one H200."]}